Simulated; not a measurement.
{"formula": "WNiPd", "space_group": "Cmcm", "property": "relaxed structure and formation energy", "method": {"name": "r²SCAN", "program": "our DFT code", "known_error": "On alloys and other crystals with few anions or none in our tests, it missed measured formation enthalpies by 0.05 eV per atom and volumes by 1.5% on average. Its competing phases and elements may have used any of our builds. Put on one zero, their energies agreed within 0.13 meV per atom in nine of ten, but about one magnetic run in fifty ended in another state."}, "notes": ["A learned potential took the relaxation's first steps, and DFT finished it. No distortion of lower symmetry was looked for, except any that an order of spins or orbitals brings, so the crystal may be unstable against one.", "The values with spin–orbit coupling rest on a further run, with no atom moved. All the others leave it out. In our tests on six compounds, our DFT code and VASP differed by 0.01 eV per atom on average in the coupling's effect on the formation energy.", "The hull is built from a list of measured and predicted phases of these elements, in the same method. Most of those were relaxed by a learned potential and then loosely by DFT, which in a few left the potential's cell as it was.", "In our tests the cohesive energies of 22 transition metals missed by 0.4 eV per atom on average, and a compound carries its elements' errors in proportion.", "The states at the Fermi level are averaged over about 0.1 eV.", "The formation energy is relative to bcc W, ferromagnetic fcc Ni and fcc Pd (ferromagnetic in r²SCAN, unlike the real metal; the moments lower that metal by about 10 meV per Pd atom).", "Our list of phases has no other structure of this formula, so none was compared."], "values": {"formation_energy_eV_per_atom": -0.018, "energy_above_hull_meV_per_atom": 52, "cohesive_energy_eV_per_atom": 5.59, "band_gap_eV": 0.0, "states_at_fermi_level_per_eV_per_atom": 0.6, "unenhanced_sommerfeld_coefficient_mJ_per_K2_per_mol_of_atoms": 1.41, "density_g_per_cm3": 14.35, "volume_Å3_per_atom": 13.46, "magnetic_order": "none", "formation_energy_with_spin_orbit_eV_per_atom": -0.006, "band_gap_with_spin_orbit_eV": 0.0, "states_at_fermi_level_with_spin_orbit_per_eV_per_atom": 0.61, "dimensions_of_bonding": 3, "is_polar": false, "nearest_neighbours_Å": {"W–Ni": 2.53, "W–Pd": 2.64}, "neighbours": {"W": "6 Ni (2 at 2.53 and 4 at 2.66 Å), 4 Pd (2 at 2.64 and 2 at 2.85 Å) and 2 W at 2.69 Å [anticuboctahedron]", "Ni": "6 W (2 at 2.53 and 4 at 2.66 Å), 4 Ni (2 at 2.55 and 2 at 2.69 Å) and 2 Pd at 2.68 Å [anticuboctahedron]", "Pd": "4 W (2 at 2.64 and 2 at 2.85 Å), 2 Ni at 2.68 Å and 6 Pd (2 at 2.69 and 4 at 2.72 Å) [anticuboctahedron]"}, "lowest_mixture_of_other_formulas": [{"formula": "WNi3", "space_group": "Pmmn", "share_of_atoms": 0.444, "formation_energy_eV_per_atom": -0.068, "structure_is_by_analogy": true}, {"formula": "WPd8", "space_group": "I4/mmm", "share_of_atoms": 0.375, "formation_energy_eV_per_atom": -0.107, "structure_is_from": "Alexandria"}, {"formula": "W", "share_of_atoms": 0.181}], "energy_above_that_mixture_meV_per_atom": 52}, "structure": {"cell": {"a": 2.69, "b": 13.946, "c": 4.307}, "sites": [["W", "4c", 0, 0.1048, 0.25], ["Ni", "4c", 0, 0.4512, 0.25], ["Pd", "4c", 0, 0.7852, 0.25]], "relaxed_in": "r²SCAN", "before_relaxation": {"source": "a calculated one from the Alexandria database", "space_group": "Cmcm", "cell": {"a": 2.711, "b": 14.09, "c": 4.363}, "sites": [["W", "4c", 0, 0.1056, 0.25], ["Ni", "4c", 0, 0.4514, 0.25], ["Pd", "4c", 0, 0.7857, 0.25]]}}, "notes_on_the_results": {"notes": ["No lower state came from starting with parallel or opposed spins."]}, "run_times": {"relaxation_and_ground_state": ["The learned potential PET-OMat, first guess at the structure, which DFT may not use (6 atoms): 9 s on 4 vCPUs (AMD EPYC).", "Our DFT code, r²SCAN single point, 9 runs: from 6 s to 18 s (both of those: 6 atoms, 400 k-points, spin-polarised, light settings) on 4 vCPUs (AMD EPYC), summing to 1.9 min.", "Our DFT code, r²SCAN single point, 3 runs (12 atoms, spin-polarised, light settings): from 12 s to 13 s (both of those: 200 k-points) on 16 vCPUs (AMD EPYC), summing to 37 s.", "Our DFT code, r²SCAN relaxation (6 atoms, 450 k-points, 6 steps): 14 s on 4 vCPUs (AMD EPYC).", "Our DFT code, r²SCAN relaxation (6 atoms, 1,080 k-points, 5 steps): 11 s on 16 vCPUs (AMD EPYC).", "Our DFT code, r²SCAN single point with band energies (6 atoms, 560 k-points, bands at 415 k-points): 9 s on 16 vCPUs (AMD EPYC).", "Our DFT code, r²SCAN single point with density of states (6 atoms, 288 k-points, 2,304-point k-mesh for the density of states): 8 s on 4 vCPUs (AMD EPYC).", "Our DFT code, r²SCAN+SOC single point with density of states (6 atoms, 288 k-points, 2,304-point k-mesh for the density of states): 27 s on 16 vCPUs (AMD EPYC).", "Together these used 32 vCPU-minutes."]}}